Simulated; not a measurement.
{"formula": "RbK2TlI4", "space_group": "P2/m", "property": "relaxed structure and formation energy", "method": {"name": "r²SCAN+rVV10", "program": "our DFT code"}, "notes": ["A learned potential took the relaxation's first steps, and DFT finished it. No distortion of lower symmetry was looked for, except any that an order of spins or orbitals brings, so the crystal may be unstable against one.", "The values with spin–orbit coupling rest on a further run, with no atom moved. All the others leave it out. In our tests on six compounds, our DFT code and VASP differed by 0.01 eV per atom on average in the coupling's effect on the formation energy.", "The hull is built from a list of measured and predicted phases of these elements, in the same method. Most of those were relaxed by a learned potential and then loosely by DFT, which in a few left the potential's cell as it was.", "Without spin–orbit coupling, which lowers free atoms of Tl, Pb, Bi and Po, the cohesive energy is too high.", "A label such as K1 counts that element's sites, in the structure's order.", "The formation energy is relative to bcc Rb, bcc K, hcp Tl and solid I₂.", "Our list of phases has no other structure of this formula, so none was compared.", "Without spin–orbit coupling, the gap in r²SCAN+rVV10 of a halide of Tl or Pb is typically about 10% too narrow.", "With spin–orbit coupling a gap in r²SCAN+rVV10 is usually too narrow, so it needn't be nearer the real one than the gap without."], "structure": {"cell": {"a": 8.643, "b": 4.989, "c": 8.683, "beta": 109.35}, "sites": [["Rb", "1a", 0, 0, 0], ["K", "1f", 0, 0.5, 0.5], ["K", "1g", 0.5, 0, 0.5], ["Tl", "1e", 0.5, 0.5, 0], ["I", "2m", 0.2539, 0, 0.7457], ["I", "2n", 0.2584, 0.5, 0.2582]], "relaxed_in": "r²SCAN+rVV10", "before_relaxation": {"source": "a calculated one from the Alexandria database", "space_group": "P2/m", "cell": {"a": 8.844, "b": 5.106, "c": 8.862, "beta": 109.4}, "sites": [["Rb", "1a", 0, 0, 0], ["K", "1f", 0, 0.5, 0.5], ["K", "1g", 0.5, 0, 0.5], ["Tl", "1e", 0.5, 0.5, 0], ["I", "2m", 0.2545, 0, 0.7469], ["I", "2n", 0.258, 0.5, 0.2574]]}}, "values": {"formation_energy_eV_per_atom": -1.446, "energy_above_hull_meV_per_atom": 9, "cohesive_energy_eV_per_atom": 2.8, "band_gap_eV": 3.85, "gap_is_direct": false, "least_direct_gap_eV": 3.9, "density_g_per_cm3": 4.12, "volume_Å3_per_atom": 44.16, "magnetic_order": "none", "formation_energy_with_spin_orbit_eV_per_atom": -1.413, "band_gap_with_spin_orbit_eV": 3.45, "least_direct_gap_with_spin_orbit_eV": 3.48, "dimensions_of_bonding": 3, "is_polar": false, "nearest_neighbours_Å": {"K–I": 3.48, "Tl–I": 3.53, "Rb–I": 3.59}, "neighbours": {"Rb": "6 I at 3.59 Å [RbI₆ octahedron]", "K1": "6 I (4 at 3.53 and 2 at 3.54 Å) [KI₆ octahedron]", "K2": "6 I at 3.48 Å [KI₆ octahedron]", "Tl": "6 I (2 at 3.53 and 4 at 3.54 Å) [TlI₆ octahedron]", "I1": "3 K (1 at 3.48 and 2 at 3.53 Å), 2 Tl at 3.54 Å and 1 Rb at 3.59 Å", "I2": "3 K (2 at 3.48 and 1 at 3.54 Å), 1 Tl at 3.53 Å and 2 Rb at 3.59 Å"}, "lowest_mixture_of_other_formulas": [{"formula": "KI", "space_group": "Fm-3m", "share_of_atoms": 0.5, "formation_energy_eV_per_atom": -1.693, "structure_is_from": "the Materials Project"}, {"formula": "RbI", "space_group": "Fm-3m", "share_of_atoms": 0.25, "formation_energy_eV_per_atom": -1.71, "structure_is_from": "the Materials Project"}, {"formula": "TlI", "space_group": "Cmcm", "share_of_atoms": 0.25, "formation_energy_eV_per_atom": -0.724, "structure_is_from": "the Materials Project"}], "energy_above_that_mixture_meV_per_atom": 9}, "notes_on_the_results": {"notes": ["Through its 6 I, Tl shares edges with 2 Tl. That count leaves out Rb and K.", "No moments survive from a start with parallel spins.", "The band gap is indirect, from the zone-boundary point k = (0, 0, 0.5) to the zone-boundary point k = (0.5, 0, 0). The least direct gap lies at the zone-boundary point k = (0.5, 0, 0). Here k is in the reciprocal axes of the conventional cell."], "on_the_method": {"known_error": "On compounds with a large volume per atom in our tests, it missed measured formation enthalpies by 0.06 eV per atom and volumes by 1.7% on average. Its competing phases and elements may have used any of our builds. Put on one zero, their energies agreed within 0.13 meV per atom in nine of ten, but about one magnetic run in fifty ended in another state."}}, "run_times": {"relaxation_and_ground_state": ["The learned potential PET-MAD, first guess at the structure, which DFT may not use (8 atoms): 12 s on 4 vCPUs (Intel Xeon).", "Our DFT code, r²SCAN+rVV10 single point, 2 runs (8 atoms): 13 s (16 k-points) and 21 s (32 k-points, spin-polarised) on 4 vCPUs (Intel Xeon).", "Our DFT code, r²SCAN+rVV10 relaxation, 2 runs (8 atoms): 6 s (32 k-points, 5 steps) and 6 s (120 k-points, 2 steps) on 16 vCPUs (AMD EPYC).", "Our DFT code, r²SCAN+rVV10 single point with band energies, 2 runs (8 atoms, 32 k-points): 5 s (bands at 69 k-points) and 10 s (bands at 46 k-points) on 16 vCPUs.", "Our DFT code, r²SCAN+rVV10 single point with band energies (8 atoms, 32 k-points, bands at 25 k-points): 20 s on 4 vCPUs (Intel Xeon).", "Our DFT code, r²SCAN+rVV10+SOC single point with band energies, 2 runs (8 atoms, 16 k-points): 5 s (bands at 11 k-points) and 6 s (with a search for the band edges over many further k-points) on 16 vCPUs (AMD EPYC).", "Together these used 15 vCPU-minutes."]}}